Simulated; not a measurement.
{"formula": "SrInSn2", "space_group": "P4/mmm", "property": "Bader charges", "method": {"name": "r²SCAN, with Bader's analysis of the density", "program": "our DFT code", "known_error": "In our tests on over 100 crystals, our DFT code's and VASP's mean charges of an element differed by 0.01 e in the median, and by about 0.3 e at most, in perchlorates, where our DFT code's match a calculation with all the electrons."}, "notes": ["A Bader charge is not an oxidation state: in a salt it's usually smaller, and in an alloy it also counts how the atoms share the space.", "Our own script averages the atoms' charges, and gives any maximum of the density on a bond between two like atoms of a non-metal or metalloid to those atoms.", "Electrons between the atoms, as in an electride, count as an atom's unless the density has a maximum there.", "The values leave out spin–orbit coupling.", "The remaining notes are on the crystal's structure and ground state.", "r²SCAN puts grey tin, the reference for Sn, about 0.1 eV per atom too far below white tin, the metal (against the real difference in Mehl et al., arXiv:2010.07168). So a metal's formation energy can be about 0.1 eV too high for each Sn atom, as our fit to measured intermetallics also finds, with a wide scatter. That changes its energy above the hull only where elemental Sn is a competing phase."], "caution": "The crystal's structure or ground state is in some doubt; see the notes after the results.", "structure": {"cell": {"a": 4.082, "c": 7.095}, "sites": [["Sr", "1a", 0, 0, 0], ["In", "1b", 0, 0, 0.5], ["Sn", "2h", 0.5, 0.5, 0.2952]], "relaxed_in": "r²SCAN", "starting_structure": "a calculated one from the Alexandria database"}, "values": {"mean_charges_e": {"Sr": 1.33, "In": 0.02, "Sn": -0.67}, "mean_basin_volumes_Å3": {"Sr": 21.4, "In": 25.8, "Sn": 35.5}}, "ground_state": {"method": "r²SCAN", "program": "our DFT code", "energy_above_hull_meV_per_atom": 135, "magnetic_order": "none"}, "notes_on_the_results": {"notes": ["The remaining notes are on the crystal's structure and ground state.", "Another structure of this formula, one from Alexandria in space group P4/mmm too but with its atoms arranged differently, lies 43 meV per atom below the crystal."]}, "run_times": {"this_property": ["Our DFT code, r²SCAN single point with Bader charges (4 atoms, 1,728 k-points): 36 s on 4 vCPUs (Intel Xeon)."]}}